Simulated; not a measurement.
{"formula": "Mn4Si7", "space_group": "P-4c2", "property": "infrared spectrum", "method": {"name": "r²SCAN, from the harmonic vibrations at Γ and the Born charges, with those charges from Berry phases, and with the electronic permittivity in PBEsol+U (U = 3.9 eV on Mn)", "program": "dft", "known_error": "In our tests of r²SCAN on 200 measured infrared and Raman lines of 41 crystals, half of the frequencies were within 1.6% and nine in ten within 7%, soft ones worst, but no intensity was compared with a measurement; none of those tests was on a magnet."}, "notes": ["By symmetry, the optical modes are 13A1 + 14B1, seen in Raman spectra alone; 15B2 + 36E, seen in both Raman and infrared spectra; and 15A2, seen in neither.", "Only a few kinds of bond are examined in naming a mode's motion, so it may also stretch others.", "The lines are at their harmonic, transverse frequencies. Stability away from Γ wasn't calculated. Intensities are areas, averaged over directions and for a mole of the formula as it's written. A relative one has the largest as 100, and is null where symmetry forbids the line. Brackets give the direction of the field that is absorbed. Only the main shares of the kinetic energy are given.", "The remaining notes are on the crystal's structure and ground state.", "A real form can lie above another if it is made at high pressure or temperature. DFT can also misrank two forms, as r²SCAN puts rutile above anatase, and hcp Co above bcc.", "In an intermetallic compound, boride, carbide or silicide of a transition metal, the gap in r²SCAN can be too wide as well as too narrow.", "r²SCAN can choose the wrong magnetic order, or give one to a crystal that really has none."], "caution": "Some of these results are doubtful; see the notes after them.", "structure": {"cell": {"a": 5.463, "c": 17.193}, "sites": [["Mn", "2a", 0, 0, 0.25], ["Mn", "2c", 0, 0, 0], ["Mn", "4h", 0.5, 0.5, 0.1303], ["Mn", "4i", 0, 0.5, 0.0651], ["Mn", "4i", 0, 0.5, 0.3086], ["Si", "4e", 0.3339, 0.3339, 0.25], ["Si", "8j", 0.1593, 0.3219, 0.6827], ["Si", "8j", 0.1561, 0.1977, 0.3868], ["Si", "8j", 0.2282, 0.3462, 0.9604]], "relaxed_in": "r²SCAN", "starting_structure": "a measured one from the Crystallography Open Database"}, "values": {"infrared_active_lines": 51, "strongest_line_cm-1": 445, "its_intensity_km_per_mol": 5581, "total_intensity_km_per_mol": 21562, "highest_polar_longitudinal_frequency_cm-1": 543, "lines": [{"frequency_cm-1": 7, "symmetry": "B2 (∥ c)", "relative_intensity": 40, "raman_active": true, "kinetic_energy": "Si 79%, Mn 21%"}, {"frequency_cm-1": 75, "symmetry": "E (⊥ c)", "relative_intensity": 0, "raman_active": true, "kinetic_energy": "Si 84%, Mn 16%"}, {"frequency_cm-1": 84, "symmetry": "E (⊥ c)", "relative_intensity": 7, "raman_active": true, "kinetic_energy": "Si 80%, Mn 20%"}, {"frequency_cm-1": 97, "symmetry": "E (⊥ c)", "relative_intensity": 0, "raman_active": true, "kinetic_energy": "Si 61%, Mn 39%"}, {"frequency_cm-1": 117, "symmetry": "E (⊥ c)", "relative_intensity": 0, "raman_active": true, "kinetic_energy": "Si 67%, Mn 33%"}, {"frequency_cm-1": 117, "symmetry": "B1", "relative_intensity": null, "raman_active": true, "kinetic_energy": "Si 83%, Mn 17%"}, {"frequency_cm-1": 147, "symmetry": "A2", "relative_intensity": null, "raman_active": false, "kinetic_energy": "Mn 60%, Si 40%"}, {"frequency_cm-1": 150, "symmetry": "E (⊥ c)", "relative_intensity": 7, "raman_active": true, "kinetic_energy": "Si 81%, Mn 19%"}, {"frequency_cm-1": 152, "symmetry": "A1", "relative_intensity": null, "raman_active": true, "kinetic_energy": "Si 83%, Mn 17%", "motion": "stretches Si–Si"}, {"frequency_cm-1": 158, "symmetry": "A2", "relative_intensity": null, "raman_active": false, "kinetic_energy": "Si 87%", "motion": "stretches Si–Si"}, {"frequency_cm-1": 180, "symmetry": "B1", "relative_intensity": null, "raman_active": true, "kinetic_energy": "Mn 52%, Si 48%"}, {"frequency_cm-1": 181, "symmetry": "E (⊥ c)", "relative_intensity": 0, "raman_active": true, "kinetic_energy": "Mn 71%, Si 29%"}, {"frequency_cm-1": 184, "symmetry": "E (⊥ c)", "relative_intensity": 7, "raman_active": true, "kinetic_energy": "Mn 71%, Si 29%"}, {"frequency_cm-1": 187, "symmetry": "B2 (∥ c)", "relative_intensity": 1, "raman_active": true, "kinetic_energy": "Si 57%, Mn 43%", "motion": "stretches Mn–Si"}, {"frequency_cm-1": 191, "symmetry": "A2", "relative_intensity": null, "raman_active": false, "kinetic_energy": "Si 58%, Mn 42%", "motion": "stretches Mn–Si"}, {"frequency_cm-1": 208, "symmetry": "E (⊥ c)", "relative_intensity": 4, "raman_active": true, "kinetic_energy": "Si 71%, Mn 29%", "motion": "stretches Si–Si"}, {"frequency_cm-1": 217, "symmetry": "E (⊥ c)", "relative_intensity": 6, "raman_active": true, "kinetic_energy": "Mn 55%, Si 45%"}, {"frequency_cm-1": 233, "symmetry": "E (⊥ c)", "relative_intensity": 2, "raman_active": true, "kinetic_energy": "Si 52%, Mn 48%"}, {"frequency_cm-1": 234, "symmetry": "B1", "relative_intensity": null, "raman_active": true, "kinetic_energy": "Mn 58%, Si 42%"}, {"frequency_cm-1": 234, "symmetry": "A1", "relative_intensity": null, "raman_active": true, "kinetic_energy": "Si 91%", "motion": "stretches Si–Si and Mn–Si"}, {"frequency_cm-1": 238, "symmetry": "E (⊥ c)", "relative_intensity": 7, "raman_active": true, "kinetic_energy": "Mn 56%, Si 44%"}, {"frequency_cm-1": 240, "symmetry": "A2", "relative_intensity": null, "raman_active": false, "kinetic_energy": "Si 52%, Mn 48%"}, {"frequency_cm-1": 248, "symmetry": "A1", "relative_intensity": null, "raman_active": true, "kinetic_energy": "Mn 65%, Si 35%"}, {"frequency_cm-1": 249, "symmetry": "B2 (∥ c)", "relative_intensity": 0, "raman_active": true, "kinetic_energy": "Si 57%, Mn 43%"}, {"frequency_cm-1": 252, "symmetry": "B1", "relative_intensity": null, "raman_active": true, "kinetic_energy": "Si 88%", "motion": "stretches Si–Si and Mn–Si"}, {"frequency_cm-1": 256, "symmetry": "E (⊥ c)", "relative_intensity": 17, "raman_active": true, "kinetic_energy": "Mn 53%, Si 47%"}, {"frequency_cm-1": 260, "symmetry": "E (⊥ c)", "relative_intensity": 36, "raman_active": true, "kinetic_energy": "Mn 59%, Si 41%"}, {"frequency_cm-1": 261, "symmetry": "B2 (∥ c)", "relative_intensity": 2, "raman_active": true, "kinetic_energy": "Mn 51%, Si 49%"}, {"frequency_cm-1": 264, "symmetry": "A2", "relative_intensity": null, "raman_active": false, "kinetic_energy": "Si 67%, Mn 33%"}, {"frequency_cm-1": 267, "symmetry": "A1", "relative_intensity": null, "raman_active": true, "kinetic_energy": "Si 57%, Mn 43%"}, {"frequency_cm-1": 282, "symmetry": "B2 (∥ c)", "relative_intensity": 5, "raman_active": true, "kinetic_energy": "Si 80%, Mn 20%", "motion": "stretches Si–Si and Mn–Si"}, {"frequency_cm-1": 285, "symmetry": "E (⊥ c)", "relative_intensity": 1, "raman_active": true, "kinetic_energy": "Si 55%, Mn 45%"}, {"frequency_cm-1": 295, "symmetry": "A2", "relative_intensity": null, "raman_active": false, "kinetic_energy": "Si 67%, Mn 33%", "motion": "stretches Si–Si and Mn–Si"}, {"frequency_cm-1": 296, "symmetry": "A1", "relative_intensity": null, "raman_active": true, "kinetic_energy": "Mn 62%, Si 38%"}, {"frequency_cm-1": 300, "symmetry": "E (⊥ c)", "relative_intensity": 2, "raman_active": true, "kinetic_energy": "Si 63%, Mn 37%"}, {"frequency_cm-1": 301, "symmetry": "A2", "relative_intensity": null, "raman_active": false, "kinetic_energy": "Si 74%, Mn 26%"}, {"frequency_cm-1": 302, "symmetry": "B2 (∥ c)", "relative_intensity": 0, "raman_active": true, "kinetic_energy": "Mn 63%, Si 37%"}, {"frequency_cm-1": 302, "symmetry": "B1", "relative_intensity": null, "raman_active": true, "kinetic_energy": "Si 54%, Mn 46%"}, {"frequency_cm-1": 304, "symmetry": "B2 (∥ c)", "relative_intensity": 0, "raman_active": true, "kinetic_energy": "Mn 51%, Si 49%"}, {"frequency_cm-1": 306, "symmetry": "E (⊥ c)", "relative_intensity": 1, "raman_active": true, "kinetic_energy": "Si 52%, Mn 48%"}, {"frequency_cm-1": 308, "symmetry": "E (⊥ c)", "relative_intensity": 3, "raman_active": true, "kinetic_energy": "Mn 53%, Si 47%"}, {"frequency_cm-1": 312, "symmetry": "B1", "relative_intensity": null, "raman_active": true, "kinetic_energy": "Si 54%, Mn 46%"}, {"frequency_cm-1": 312, "symmetry": "E (⊥ c)", "relative_intensity": 1, "raman_active": true, "kinetic_energy": "Si 70%, Mn 30%"}, {"frequency_cm-1": 314, "symmetry": "A1", "relative_intensity": null, "raman_active": true, "kinetic_energy": "Si 91%"}, {"frequency_cm-1": 320, "symmetry": "E (⊥ c)", "relative_intensity": 1, "raman_active": true, "kinetic_energy": "Si 67%, Mn 33%"}, {"frequency_cm-1": 321, "symmetry": "B1", "relative_intensity": null, "raman_active": true, "kinetic_energy": "Si 70%, Mn 30%", "motion": "stretches Si–Si and Mn–Si"}, {"frequency_cm-1": 322, "symmetry": "E (⊥ c)", "relative_intensity": 2, "raman_active": true, "kinetic_energy": "Si 59%, Mn 41%"}, {"frequency_cm-1": 324, "symmetry": "A1", "relative_intensity": null, "raman_active": true, "kinetic_energy": "Si 78%, Mn 22%", "motion": "stretches Mn–Si and Si–Si"}, {"frequency_cm-1": 327, "symmetry": "B2 (∥ c)", "relative_intensity": 0, "raman_active": true, "kinetic_energy": "Si 71%, Mn 29%"}, {"frequency_cm-1": 330, "symmetry": "A2", "relative_intensity": null, "raman_active": false, "kinetic_energy": "Mn 62%, Si 38%"}, {"frequency_cm-1": 330, "symmetry": "E (⊥ c)", "relative_intensity": 5, "raman_active": true, "kinetic_energy": "Si 56%, Mn 44%"}, {"frequency_cm-1": 336, "symmetry": "B1", "relative_intensity": null, "raman_active": true, "kinetic_energy": "Si 59%, Mn 41%"}, {"frequency_cm-1": 341, "symmetry": "E (⊥ c)", "relative_intensity": 0, "raman_active": true, "kinetic_energy": "Mn 71%, Si 29%"}, {"frequency_cm-1": 342, "symmetry": "A1", "relative_intensity": null, "raman_active": true, "kinetic_energy": "Si 74%, Mn 26%", "motion": "stretches Si–Si and Mn–Si"}, {"frequency_cm-1": 349, "symmetry": "B2 (∥ c)", "relative_intensity": 0, "raman_active": true, "kinetic_energy": "Si 56%, Mn 44%", "motion": "stretches Mn–Si"}, {"frequency_cm-1": 350, "symmetry": "E (⊥ c)", "relative_intensity": 0, "raman_active": true, "kinetic_energy": "Mn 82%, Si 18%"}, {"frequency_cm-1": 350, "symmetry": "B1", "relative_intensity": null, "raman_active": true, "kinetic_energy": "Si 72%, Mn 28%"}, {"frequency_cm-1": 352, "symmetry": "E (⊥ c)", "relative_intensity": 0, "raman_active": true, "kinetic_energy": "Mn 51%, Si 49%"}, {"frequency_cm-1": 353, "symmetry": "A2", "relative_intensity": null, "raman_active": false, "kinetic_energy": "Si 92%", "motion": "stretches Si–Si and Mn–Si"}, {"frequency_cm-1": 358, "symmetry": "E (⊥ c)", "relative_intensity": 26, "raman_active": true, "kinetic_energy": "Si 53%, Mn 47%"}, {"frequency_cm-1": 364, "symmetry": "B1", "relative_intensity": null, "raman_active": true, "kinetic_energy": "Si 80%, Mn 20%", "motion": "stretches Si–Si and Mn–Si"}, {"frequency_cm-1": 372, "symmetry": "E (⊥ c)", "relative_intensity": 1, "raman_active": true, "kinetic_energy": "Si 50%, Mn 50%", "motion": "stretches Mn–Si"}, {"frequency_cm-1": 377, "symmetry": "A2", "relative_intensity": null, "raman_active": false, "kinetic_energy": "Si 78%, Mn 22%"}, {"frequency_cm-1": 380, "symmetry": "E (⊥ c)", "relative_intensity": 2, "raman_active": true, "kinetic_energy": "Mn 85%, Si 15%"}, {"frequency_cm-1": 391, "symmetry": "B2 (∥ c)", "relative_intensity": 0, "raman_active": true, "kinetic_energy": "Si 73%, Mn 27%", "motion": "stretches Mn–Si"}, {"frequency_cm-1": 392, "symmetry": "A1", "relative_intensity": null, "raman_active": true, "kinetic_energy": "Si 90%", "motion": "stretches Si–Si"}, {"frequency_cm-1": 394, "symmetry": "E (⊥ c)", "relative_intensity": 19, "raman_active": true, "kinetic_energy": "Si 58%, Mn 42%", "motion": "stretches Mn–Si and Si–Si"}, {"frequency_cm-1": 407, "symmetry": "A1", "relative_intensity": null, "raman_active": true, "kinetic_energy": "Si 88%", "motion": "stretches Mn–Si"}, {"frequency_cm-1": 409, "symmetry": "B2 (∥ c)", "relative_intensity": 0, "raman_active": true, "kinetic_energy": "Si 95%", "motion": "stretches Si–Si and Mn–Si"}, {"frequency_cm-1": 415, "symmetry": "B1", "relative_intensity": null, "raman_active": true, "kinetic_energy": "Si 88%", "motion": "stretches Mn–Si and Si–Si"}, {"frequency_cm-1": 416, "symmetry": "A2", "relative_intensity": null, "raman_active": false, "kinetic_energy": "Si 86%", "motion": "stretches Mn–Si and Si–Si"}, {"frequency_cm-1": 419, "symmetry": "E (⊥ c)", "relative_intensity": 0, "raman_active": true, "kinetic_energy": "Si 76%, Mn 24%", "motion": "stretches Mn–Si"}, {"frequency_cm-1": 432, "symmetry": "E (⊥ c)", "relative_intensity": 12, "raman_active": true, "kinetic_energy": "Si 64%, Mn 36%", "motion": "stretches Mn–Si"}, {"frequency_cm-1": 439, "symmetry": "A2", "relative_intensity": null, "raman_active": false, "kinetic_energy": "Si 93%", "motion": "stretches Mn–Si and Si–Si"}, {"frequency_cm-1": 443, "symmetry": "A1", "relative_intensity": null, "raman_active": true, "kinetic_energy": "Si 91%", "motion": "stretches Mn–Si and Si–Si"}, {"frequency_cm-1": 445, "symmetry": "B2 (∥ c)", "relative_intensity": 100, "raman_active": true, "kinetic_energy": "Si 71%, Mn 29%", "motion": "stretches Mn–Si"}, {"frequency_cm-1": 446, "symmetry": "E (⊥ c)", "relative_intensity": 5, "raman_active": true, "kinetic_energy": "Si 75%, Mn 25%", "motion": "stretches Mn–Si and Si–Si"}, {"frequency_cm-1": 453, "symmetry": "E (⊥ c)", "relative_intensity": 3, "raman_active": true, "kinetic_energy": "Si 71%, Mn 29%", "motion": "stretches Mn–Si"}, {"frequency_cm-1": 465, "symmetry": "E (⊥ c)", "relative_intensity": 0, "raman_active": true, "kinetic_energy": "Si 65%, Mn 35%", "motion": "stretches Mn–Si"}, {"frequency_cm-1": 468, "symmetry": "B2 (∥ c)", "relative_intensity": 0, "raman_active": true, "kinetic_energy": "Si 93%", "motion": "stretches Mn–Si and Si–Si"}, {"frequency_cm-1": 472, "symmetry": "B1", "relative_intensity": null, "raman_active": true, "kinetic_energy": "Si 98%", "motion": "stretches Si–Si and Mn–Si"}, {"frequency_cm-1": 478, "symmetry": "A2", "relative_intensity": null, "raman_active": false, "kinetic_energy": "Si 97%", "motion": "stretches Mn–Si and Si–Si"}, {"frequency_cm-1": 482, "symmetry": "A1", "relative_intensity": null, "raman_active": true, "kinetic_energy": "Si 89%", "motion": "stretches Mn–Si and Si–Si"}, {"frequency_cm-1": 492, "symmetry": "E (⊥ c)", "relative_intensity": 3, "raman_active": true, "kinetic_energy": "Si 78%, Mn 22%", "motion": "stretches Mn–Si"}, {"frequency_cm-1": 495, "symmetry": "E (⊥ c)", "relative_intensity": 50, "raman_active": true, "kinetic_energy": "Si 65%, Mn 35%", "motion": "stretches Mn–Si"}, {"frequency_cm-1": 498, "symmetry": "B2 (∥ c)", "relative_intensity": 1, "raman_active": true, "kinetic_energy": "Si 89%", "motion": "stretches Mn–Si"}, {"frequency_cm-1": 499, "symmetry": "B1", "relative_intensity": null, "raman_active": true, "kinetic_energy": "Si 98%", "motion": "stretches Si–Si and Mn–Si"}, {"frequency_cm-1": 504, "symmetry": "A1", "relative_intensity": null, "raman_active": true, "kinetic_energy": "Si 95%", "motion": "stretches Mn–Si and Si–Si"}, {"frequency_cm-1": 515, "symmetry": "B2 (∥ c)", "relative_intensity": 0, "raman_active": true, "kinetic_energy": "Si 99%", "motion": "stretches Si–Si and Mn–Si"}, {"frequency_cm-1": 516, "symmetry": "A2", "relative_intensity": null, "raman_active": false, "kinetic_energy": "Si 98%", "motion": "stretches Si–Si"}, {"frequency_cm-1": 518, "symmetry": "B1", "relative_intensity": null, "raman_active": true, "kinetic_energy": "Si 67%, Mn 33%", "motion": "stretches Mn–Si"}, {"frequency_cm-1": 524, "symmetry": "A2", "relative_intensity": null, "raman_active": false, "kinetic_energy": "Si 72%, Mn 28%", "motion": "stretches Mn–Si"}, {"frequency_cm-1": 543, "symmetry": "E (⊥ c)", "relative_intensity": 0, "raman_active": true, "kinetic_energy": "Si 85%", "motion": "stretches Mn–Si and Si–Si"}]}, "ground_state": {"method": "r²SCAN", "program": "dft", "energy_above_hull_meV_per_atom": 18, "magnetic_order": "ferrimagnetic"}, "notes_on_the_results": {"notes": ["Those differ slightly, which adds to the error of any difference between the runs, and can by itself fail a check.", "HSE06 gave no electronic permittivity. The response to a field didn't converge with the k-points of our usual mesh, and no finer one was run. So PBEsol stood in for HSE06, with a U of 3.9 eV on Mn. In our tests PBEsol+U's value was 8 to 34% above HSE06's in seven magnets, and 81% in one with a narrow gap, so it doesn't compare well with another crystal's in HSE06.", "The Born charges, as means over directions and each element's atoms, are −6.85 for Mn and 3.92 for Si. A line's dipole needn't follow from the mean Born charges, since their principal values run from 2.94 to 4.81 for Si.", "The polar mode at 7 cm⁻¹ is so soft that a small error in the forces would move it far.", "The lowest vibration at Γ, at 7 cm⁻¹, is too near zero to tell whether the crystal would distort.", "The remaining notes are on the crystal's structure and ground state.", "The crystal lies 18 meV per atom above another structure of this formula, one from our own calculations in space group C2/m."]}, "run_times": {"this_property": ["r²SCAN finite-difference Γ-point phonons with their ground state (44 atoms, 50 k-points, spin-polarised): 44 min on 16 vCPUs (AMD EPYC).", "r²SCAN single point with Berry-phase polarisation, 35 runs (44 atoms, 147 k-points, spin-polarised): 86 s to 5.4 min each on 16 vCPUs (AMD EPYC), summing to 2.4 h.", "HSE06 single point (44 atoms, 16 k-points, spin-polarised): 2.6 min on 16 vCPUs (AMD EPYC).", "HSE06 DFPT permittivity and Born charges with their ground state (44 atoms, 16 k-points, spin-polarised): 1.9 h on 32 vCPUs (AMD EPYC).", "PBEsol+U single point, 2 runs (44 atoms, 18 k-points, spin-polarised): 65 to 76 s each on 4 vCPUs (AMD EPYC).", "PBEsol+U search for the lowest filling of the orbitals (44 atoms, 9 k-points, spin-polarised, light settings): 52 s on 4 vCPUs (AMD EPYC).", "PBEsol+U single point (44 atoms, 100 k-points, spin-polarised): 35 s on 16 vCPUs (AMD EPYC).", "PBEsol+U single point with band energies, 3 runs (44 atoms, 100 k-points, spin-polarised): from 60 s (bands at 26 k-points) to 83 s (bands at 43 k-points) on 16 vCPUs (AMD EPYC), summing to 3.4 min.", "PBEsol+U DFPT permittivity and Born charges with their ground state (44 atoms, 100 k-points, further k-points of its own for the field's response, spin-polarised): 4.8 min on 16 vCPUs (AMD EPYC).", "r²SCAN finite-difference Γ-point phonons with their ground state (44 atoms, 243 k-points, spin-polarised): 12 h on 16 vCPUs (AMD EPYC).", "Together these used 300 vCPU-hours."]}}